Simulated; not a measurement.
{"formula": "MgTiCu2", "space_group": "P4/mmm", "property": "a calculation that gave no result", "of": {"calculation": "magnetocrystalline anisotropy", "settings": {"functional": "r2SCAN", "self-consistent": false}}, "method": {"name": "magnetocrystalline anisotropy, for the crystal as relaxed in r²SCAN", "program": "dft"}, "notes": ["The remaining notes are on the crystal's structure and ground state.", "r²SCAN can give a metal moments that are too large, or that the real one lacks, and can choose the wrong order."], "caution": "The crystal's structure or ground state is in some doubt; see the notes after the results.", "structure": {"cell": {"a": 3.07, "c": 6.305}, "sites": [["Mg", "1a", 0, 0, 0], ["Ti", "1b", 0, 0, 0.5], ["Cu", "2h", 0.5, 0.5, 0.2712]], "relaxed_in": "r²SCAN", "starting_structure": "a calculated one from the Alexandria database"}, "ground_state": {"method": "r²SCAN", "program": "dft", "energy_above_hull_meV_per_atom": 48, "magnetic_order": "antiferromagnetic", "kind_of_order_is_decided_in_this_method": false}, "notes_on_the_results": {"notes": ["The anisotropy is not settled, since the spins' response to spin–orbit coupling could not be solved.", "The remaining notes are on the crystal's structure and ground state.", "The magnetic order is undecided, since the lowest states are too close to rank with confidence."]}, "run_times": {"this_calculation": ["r²SCAN single point with force-theorem magnetic anisotropy, stopped by an error (16 atoms, 162 k-points, spin-polarised): 74 s on 16 vCPUs (Intel Xeon)."]}}